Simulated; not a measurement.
{"formula": "Tl2Ce2TiS6", "space_group": "C2/m", "property": "relaxed structure and formation energy", "method": {"name": "r²SCAN+rVV10", "program": "our DFT code", "known_error": "On compounds with a large volume per atom in our tests, it missed measured formation enthalpies by 0.06 eV per atom and volumes by 1.7% on average. Its competing phases and elements may have used any of our builds. Put on one zero, their energies agreed within 0.13 meV per atom in nine of ten, but about one magnetic run in fifty ended in another state."}, "notes": ["A learned potential took the relaxation's first steps, and DFT finished it. No distortion of lower symmetry was looked for, except any that an order of spins or orbitals brings, so the crystal may be unstable against one.", "The values with spin–orbit coupling rest on a further run, with no atom moved and the spins started along c. All the others leave it out. In our tests on six compounds, our DFT code and VASP differed by 0.01 eV per atom on average in the coupling's effect on the formation energy.", "The hull is built from a list of measured and predicted phases of these elements, in the same method. Most of those were relaxed by a learned potential and then loosely by DFT, which in a few left the potential's cell as it was.", "In our tests the cohesive energies of 22 transition metals missed by 0.4 eV per atom on average, and a compound carries its elements' errors in proportion.", "Without spin–orbit coupling, which lowers free atoms of Tl, Pb, Bi and Po, the cohesive energy is too high.", "A label such as S1 counts that element's sites, in the structure's order.", "Our list of phases has no other structure of this formula, so none was compared.", "r²SCAN leaves the 4f electron of trivalent Ce at the Fermi level, which can make an insulator a metal. A partly filled 4f shell has several states in r²SCAN, and a calculation can end in one that is up to 0.1 eV per atom above the lowest.", "Beside the open 4f shell of trivalent Ce, Eu or Yb, the gap in r²SCAN+rVV10 usually opens at the 4f levels, and was 4 to 8 times too narrow in our tests on five oxides.", "r²SCAN+rVV10 can choose the wrong magnetic order, or give one to a crystal that really has none.", "The moment on Ce is the spin alone, without the orbital moment, which opposes the spin and is usually larger."], "caution": "Some of these results are doubtful; see the notes after them.", "structure": {"cell": {"a": 6.938, "b": 11.842, "c": 7.644, "beta": 107.84}, "sites": [["Tl", "4g", 0, 0.1723, 0], ["Ce", "4h", 0, 0.334, 0.5], ["Ti", "2c", 0, 0, 0.5], ["S", "4i", 0.2222, 0, 0.2989], ["S", "8j", 0.2156, 0.1478, 0.6954]], "relaxed_in": "r²SCAN+rVV10", "before_relaxation": {"source": "a calculated one from the Alexandria database", "space_group": "C2/m", "cell": {"a": 6.88, "b": 11.745, "c": 7.864, "beta": 107.02}, "sites": [["Tl", "4g", 0, 0.1704, 0], ["Ce", "4h", 0, 0.3339, 0.5], ["Ti", "2c", 0, 0, 0.5], ["S", "4i", 0.2327, 0, 0.3059], ["S", "8j", 0.2175, 0.1528, 0.6909]]}}, "values": {"formation_energy_eV_per_atom": -1.565, "energy_above_hull_meV_per_atom": 85, "cohesive_energy_eV_per_atom": 4.91, "band_gap_eV": 0.12, "gap_is_direct": false, "least_direct_gap_eV": 0.13, "density_g_per_cm3": 5.16, "volume_Å3_per_atom": 27.17, "magnetic_order": "antiferromagnetic", "kind_of_order_is_decided_in_this_method": false, "net_moment_μB_per_formula_unit": 0.0, "formation_energy_with_spin_orbit_eV_per_atom": -1.536, "band_gap_with_spin_orbit_eV": 0.12, "dimensions_of_bonding": 3, "is_polar": false, "nearest_neighbours_Å": {"Ti–S": 2.48, "Ce–S": 2.82, "Tl–S": 3.1}, "neighbours": {"Tl": "6 S (2 at 3.10, 2 at 3.14 and 2 at 3.32 Å) [TlS₆ octahedron, angles 69 to 105°]", "Ce": "6 S (4 at 2.82 and 2 at 2.85 Å) [CeS₆ octahedron, angles 76 to 97°]", "Ti": "6 S (4 at 2.48 and 2 at 2.49 Å) [TiS₆ octahedron]", "S1": "1 Ti at 2.49 Å, 2 Ce at 2.85 Å and 2 Tl at 3.10 Å", "S2": "1 Ti at 2.48 Å, 2 Ce at 2.82 Å and 2 Tl at 3.14 and 3.32 Å"}, "shortest_distances_of_other_pairs_Å": {"Tl–Tl": 3.93, "Ce–Ce": 3.93, "Ce–Ti": 3.96}, "lowest_mixture_of_other_formulas": [{"formula": "Ce3S5", "space_group": "Pnma", "share_of_atoms": 0.485, "formation_energy_eV_per_atom": -2.321, "structure_is_by_analogy": true}, {"formula": "Tl4TiS4", "space_group": "P2_1/c", "share_of_atoms": 0.273, "formation_energy_eV_per_atom": -0.832, "structure_is_from": "the Materials Project"}, {"formula": "TlTiS2", "space_group": "P-3m1", "share_of_atoms": 0.242, "formation_energy_eV_per_atom": -1.232, "structure_is_from": "Alexandria"}], "energy_above_that_mixture_meV_per_atom": 85}, "notes_on_the_results": {"notes": ["Through its 6 S, Tl shares edges with 3 Tl, 4 Ce and 2 Ti, and corners with 4 Ce and 2 Ti. Through its 6 S, Ce shares edges with 4 Tl, 3 Ce and 3 Ti, and corners with 4 Tl. Through its 6 S, Ti shares edges with 4 Tl and 6 Ce, and corners with 4 Tl.", "The formation energy is relative to hcp Tl, fcc Ce, ω-Ti (lower in r²SCAN+rVV10 than its usual form) and orthorhombic S₈.", "The magnetic order is undecided, since the states that were compared may fill their orbitals differently.", "The band gap is indirect, from the zone-boundary point k = (0, 1, 0.5) to the zone-boundary point k = (0, 1, 0). The least direct gap lies at the zone-boundary point k = (0, 1, 0.5). Here k is in the reciprocal axes of the conventional cell.", "Spin–orbit coupling changes the gap by at most a third, and on average narrows the direct gaps by under a third of the least one, so the bands are taken not to be inverted by it."]}, "run_times": {"relaxation_and_ground_state": ["The learned potential PET-MAD, first guess at the structure, which DFT may not use (11 atoms): 9 s on 4 vCPUs (AMD EPYC).", "Our DFT code, r²SCAN+rVV10 single point (11 atoms, 32 k-points, spin-polarised): 1.9 min on 4 vCPUs (Intel Xeon).", "Our DFT code, r²SCAN+rVV10 single point, 12 runs (spin-polarised, light settings): from 36 s (11 atoms, 144 k-points) to 5.8 min (22 atoms, 54 k-points) on 16 vCPUs (Intel Xeon), summing to 19 min.", "Our DFT code, r²SCAN+rVV10 relaxation, 4 runs (11 atoms, spin-polarised): from 2.7 min (336 k-points, 2 steps) to 10 min (160 k-points, 8 steps) on 16 vCPUs (Intel Xeon), summing to 23 min.", "Our DFT code, r²SCAN+rVV10 single point (11 atoms, 108 k-points, light settings): 20 s on 4 vCPUs (Intel Xeon).", "Our DFT code, r²SCAN+rVV10 single point, 4 runs (22 atoms, spin-polarised, light settings): from 37 s to 91 s (both of those: 72 k-points) on 16 vCPUs (Intel Xeon), summing to 3.6 min.", "Our DFT code, r²SCAN+rVV10 relaxation, 6 runs (22 atoms, spin-polarised): from 84 s (96 k-points, 2 steps) to 6.3 min (80 k-points, 8 steps) on 16 vCPUs (Intel Xeon), summing to 16 min.", "Our DFT code, r²SCAN+rVV10 single point with band energies, 4 runs (11 atoms, spin-polarised): from 87 s (45 k-points, bands at 9 k-points) to 8.0 min (192 k-points, bands at 150 k-points) on 16 vCPUs (Intel Xeon), summing to 16 min.", "Our DFT code, r²SCAN+rVV10+SOC single point with band energies, 2 runs (11 atoms, 45 k-points): 5.5 min (bands at 9 k-points) and 21 min (with a search for the band edges over many further k-points) on 16 vCPUs (Intel Xeon).", "Together these used 28 vCPU-hours."]}}